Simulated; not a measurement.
{"material": "amorphous SiO₂/largely crystalline HfO₂ with an oxide layer of 50% La and 50% Ra", "family": "dipole layers between amorphous silica and largely crystalline hafnia", "design": {"dopant": "La", "codopant": "Ra", "share": 50}, "added_cations_1e14_per_cm2": {"La": 3.63, "Ra": 3.63}, "method": "Learned potentials made this structure. NEP89 quenched the two films, and PET-MAD relaxed them, and then, with every mass set to 25 u, melted the middle of the stack at 5000 K, held it at 3200 K for 4.5 ps, cooled it to 1400 K in 9 ps and then to 100 K, and relaxed it. r²SCAN at 500 eV (PAW, Γ point, dipole correction) then relaxed it for up to 12 steps, towards 0.12 eV/Å. Atoms tagged 0 stayed where the potentials put them, and those tagged 2 moved as one body. The undoped stacks' and crystalline oxides' values were calculated beforehand in the DFT code, with the same PAW files. A threshold shift is the vacuum step of a blank, which is the same stack with a layer of HfO₂, less this stack's.", "check_against_measurements": "This method missed its check: for six elements, differences between mean shifts were 0.32 V off, where 0.25 was allowed and predicting no change gives 0.44. That supports a large change's direction, and not its size. The other quantities are unchecked. No measured shift was compared for Ra.", "limits": "There is no silicon channel, gate metal or fixed charge, and the layer was put at the interface by hand. The potentials have no explicit long-range electrostatics. PET-MAD's energies favour large dipoles more than r²SCAN's do, so it probably exaggerates differences between layers. The slab's free faces can set its gap. The melt's height is fixed by an assumed volume for each oxide, which the added thickness mostly repeats.", "note": "This is one small glass. Its step scatters from glass to glass by 0.6 to 1.2 V, depending on the layer, so only the mean of many is a prediction. A state's shares are as the DFT code divides it among the atoms, and another division would give other shares.", "zero_of_the_shifts": "The blank only adds HfO₂ to HfO₂, which should shift nothing, yet its vacuum step lies 0.26 ± 0.05 V from that of the stack with no layer, for an unknown cause. So the zero of these shifts is unsure by about that much, and those from the blank were mostly more negative than the measured ones.", "threshold_shift_of_all_cells_V": {"mean": -1.103, "standard_error": 0.084, "cells": 127, "mean_from_the_stack_with_no_layer": -0.842}, "r2SCAN": {"vacuum_step_hafnia_less_silica_eV": 1.004, "slab_gap_eV": 3.177, "highest_filled_state_shares": {"O": 0.95, "Si": 0.0, "Hf": 0.05, "Ra": 0.0, "La": 0.0}, "lowest_empty_state_shares": {"O": 0.65, "Si": 0.27, "Hf": 0.0, "Ra": 0.01, "La": 0.07}, "threshold_shift_V": -2.504, "largest_force_left_eV_per_angstrom": 0.145, "dopants": {"La": {"effective_coordination_number": 4.7, "oxygen_bond_angstrom": 2.369, "share_of_its_oxygens_on_Si": 0.64, "share_of_its_oxygens_on_Hf": 0.55}, "Ra": {"effective_coordination_number": 6.42, "oxygen_bond_angstrom": 2.831, "share_of_its_oxygens_on_Si": 0.41, "share_of_its_oxygens_on_Hf": 0.85}}, "Si_O_Si_bridges": 39, "oxygens_on_one_Si": 18, "O_O_bonds": 0}, "structure_from_the_learned_potentials": {"cell_angstrom": [10.5, 10.5, 30.0], "elements": "O Si O O O O Si O O O Si O O O Si O O Si O Si O Si O O O Si O Si Si O Si Si O O O O Si O O O O O Si O O O O O Si Si Si Si O O O O O O O O Si O O Si Si Si O O Si O Si O O Hf O Hf Hf Hf Hf O Hf O Hf Hf O O Hf O Hf O Hf O Hf O O Hf O O O Hf O Hf O O O O O O O O O O Hf O O O O O O O O O O O Hf Hf Hf O Hf O O Hf O O O O Hf O Hf O Hf O O O Ra La Ra O La Ra O O O La O Ra O O O La O O", "tags": "010100001001101001000101011101000010001111011110110101011011111010010011112211221221121212112222111112212221122121222111122212211112121112222121111111111111111111", "positions_angstrom": [[2.121, 7.28, 5.325], [6.483, 8.427, 10.05], [10.264, 1.556, 8.06], [4.08, 5.72, 13.912], [2.691, 8.242, 7.814], [8.355, 8.876, 6.879], [4.831, 10.38, 6.208], [0.05, 10.174, 6.099], [5.306, 1.785, 10.975], [6.27, 8.581, 8.447], [0.687, 0.964, 6.836], [1.491, 7.349, 9.982], [1.1, 2.957, 10.306], [10.127, 7.461, 5.696], [0.94, 6.76, 11.382], [0.096, 8.623, 8.111], [5.405, 4.219, 6.474], [9.111, 4.408, 13.626], [1.073, 3.748, 7.664], [0.381, 2.865, 8.819], [3.674, 9.359, 5.63], [10.299, 3.924, 10.882], [3.021, 3.514, 5.801], [2.354, 0.528, 15.768], [0.8, 4.905, 5.341], [6.541, 0.912, 16.525], [7.364, 2.141, 12.443], [5.658, 5.442, 10.28], [0.868, 6.426, 5.908], [6.379, 6.877, 10.589], [1.425, 3.586, 6.089], [3.498, 0.993, 8.431], [4.831, 1.484, 5.734], [4.603, 10.494, 7.801], [7.96, 8.779, 10.561], [6.742, 6.724, 6.717], [9.913, 8.779, 6.649], [4.023, 2.496, 8.033], [3.341, 0.612, 9.982], [9.699, 3.446, 12.302], [7.906, 5.383, 13.22], [9.288, 10.155, 12.763], [6.857, 8.356, 6.961], [6.203, 8.656, 13.32], [2.084, 6.161, 12.346], [9.546, 3.646, 9.446], [0.683, 10.262, 11.019], [1.055, 6.288, 7.527], [4.675, 9.172, 13.382], [0.321, 9.609, 12.413], [1.317, 7.613, 8.417], [0.964, 0.043, 15.09], [0.813, 2.128, 5.686], [9.145, 1.349, 19.74], [2.126, 0.716, 7.578], [4.239, 0.062, 12.578], [4.348, 5.536, 11.255], [6.137, 9.443, 5.965], [6.482, 4.077, 10.66], [10.471, 5.528, 11.017], [4.582, 0.335, 11.013], [3.84, 7.997, 12.564], [4.362, 9.384, 14.941], [5.452, 5.758, 7.088], [6.801, 2.459, 10.938], [3.242, 7.932, 6.296], [4.287, 6.706, 6.481], [5.413, 9.518, 10.586], [4.372, 2.923, 6.49], [5.309, 5.519, 8.694], [3.713, 6.387, 12.51], [1.268, 9.696, 13.712], [4.296, 4.588, 20.991], [8.624, 1.374, 13.873], [2.518, 3.404, 22.654], [4.268, 4.819, 23.14], [2.452, 7.049, 18.08], [9.708, 3.013, 20.642], [4.268, 10.066, 23.154], [6.022, 5.931, 22.86], [7.531, 0.408, 19.191], [9.517, 3.401, 22.658], [0.768, 4.816, 23.14], [2.658, 9.449, 20.366], [3.677, 5.707, 17.154], [2.518, 0.679, 22.858], [9.566, 8.801, 20.394], [4.267, 8.692, 24.625], [9.768, 8.064, 16.955], [7.764, 3.443, 24.613], [3.884, 10.207, 16.839], [0.488, 7.78, 18.969], [9.519, 2.15, 24.242], [2.517, 8.653, 22.67], [4.264, 3.447, 24.611], [0.769, 10.064, 23.154], [8.804, 9.255, 18.472], [6.134, 10.105, 17.446], [8.912, 6.962, 20.436], [10.166, 5.861, 19.344], [5.934, 4.308, 15.957], [7.77, 4.816, 23.144], [0.768, 6.251, 24.671], [7.782, 9.739, 20.878], [4.268, 1.008, 24.67], [6.015, 3.406, 22.656], [6.016, 8.654, 22.67], [0.738, 9.828, 20.987], [1.122, 2.4, 20.376], [0.769, 1.006, 24.672], [0.771, 3.445, 24.611], [9.015, 6.229, 17.667], [2.518, 7.398, 24.249], [6.046, 4.308, 18.608], [7.774, 6.25, 24.674], [9.518, 0.673, 22.862], [6.02, 0.679, 22.86], [5.049, 1.605, 16.435], [1.108, 7.088, 16.517], [10.484, 1.279, 14.678], [0.502, 4.793, 21.035], [9.519, 5.929, 22.856], [9.516, 8.65, 22.669], [4.268, 6.252, 24.669], [4.361, 3.826, 17.235], [7.767, 10.064, 23.156], [6.018, 2.154, 24.241], [7.192, 0.691, 15.044], [2.396, 3.964, 20.348], [6.207, 1.645, 19.947], [3.363, 3.081, 18.837], [2.519, 2.155, 24.24], [7.662, 1.684, 17.408], [2.517, 5.931, 22.855], [4.352, 9.943, 21.067], [3.016, 3.496, 15.774], [6.012, 3.503, 20.452], [7.768, 1.005, 24.675], [9.52, 7.397, 24.249], [0.768, 8.692, 24.625], [6.02, 7.4, 24.251], [3.179, 7.631, 19.883], [7.763, 8.691, 24.627], [2.768, 10.372, 18.545], [4.97, 3.023, 13.903], [1.943, 5.391, 15.135], [0.894, 1.66, 17.886], [7.809, 4.216, 20.954], [9.192, 0.018, 9.934], [5.815, 7.163, 15.879], [3.898, 8.295, 17.294], [9.636, 3.915, 18.837], [8.591, 3.258, 14.685], [7.938, 4.131, 17.104], [0.18, 9.744, 16.247], [5.868, 7.514, 20.35], [10.365, 5.179, 14.231], [0.116, 7.939, 12.16], [1.69, 5.312, 18.912], [8.223, 7.682, 13.127], [7.693, 1.669, 9.889], [8.538, 7.882, 15.404]]}, "structure_after_r2SCAN": {"cell_angstrom": [10.5, 10.5, 30.0], "elements": "O Si O O O O Si O O O Si O O O Si O O Si O Si O Si O O O Si O Si Si O Si Si O O O O Si O O O O O Si O O O O O Si Si Si Si O O O O O O O O Si O O Si Si Si O O Si O Si O O Hf O Hf Hf Hf Hf O Hf O Hf Hf O O Hf O Hf O Hf O Hf O O Hf O O O Hf O Hf O O O O O O O O O O Hf O O O O O O O O O O O Hf Hf Hf O Hf O O Hf O O O O Hf O Hf O Hf O O O Ra La Ra O La Ra O O O La O Ra O O O La O O", "tags": "010100001001101001000101011101000010001111011110110101011011111010010011112211221221121212112222111112212221122121222111122212211112121112222121111111111111111111", "positions_angstrom": [[2.121, 7.28, 5.325], [6.493, 8.512, 10.046], [10.264, 1.556, 8.06], [3.975, 5.769, 13.824], [2.691, 8.242, 7.814], [8.355, 8.876, 6.879], [4.831, 10.38, 6.208], [0.05, 10.174, 6.099], [5.168, 1.916, 11.063], [6.27, 8.581, 8.447], [0.687, 0.964, 6.836], [1.535, 7.364, 9.972], [1.145, 3.092, 10.27], [10.127, 7.461, 5.696], [0.845, 6.809, 11.32], [0.096, 8.623, 8.111], [5.405, 4.219, 6.474], [8.976, 4.464, 13.473], [1.073, 3.748, 7.664], [0.381, 2.865, 8.819], [3.674, 9.359, 5.63], [10.309, 3.977, 10.852], [3.021, 3.514, 5.801], [2.126, 0.464, 15.713], [0.8, 4.905, 5.341], [6.302, 0.887, 16.378], [7.576, 1.959, 11.947], [5.59, 5.544, 10.29], [0.868, 6.426, 5.908], [6.309, 6.979, 10.596], [1.425, 3.586, 6.089], [3.498, 0.993, 8.431], [4.831, 1.484, 5.734], [4.603, 10.494, 7.801], [7.98, 8.882, 10.474], [6.742, 6.724, 6.717], [9.913, 8.779, 6.649], [4.023, 2.496, 8.033], [3.314, 0.626, 9.976], [9.75, 3.496, 12.27], [7.817, 5.398, 12.899], [9.155, 10.18, 12.695], [6.857, 8.356, 6.961], [6.082, 8.653, 13.236], [1.952, 6.178, 12.307], [9.499, 3.527, 9.482], [0.46, 10.416, 10.876], [1.055, 6.288, 7.527], [4.56, 9.164, 13.327], [0.18, 9.685, 12.249], [1.317, 7.613, 8.417], [0.774, 0.013, 14.966], [0.813, 2.128, 5.686], [8.861, 1.249, 19.632], [2.126, 0.716, 7.578], [4.18, 0.091, 12.557], [4.225, 5.629, 11.166], [6.137, 9.443, 5.965], [6.39, 4.182, 10.688], [10.384, 5.591, 10.875], [4.552, 0.41, 11.023], [3.713, 8.049, 12.428], [4.166, 9.323, 14.86], [5.452, 5.758, 7.088], [6.638, 2.552, 10.7], [3.242, 7.932, 6.296], [4.287, 6.706, 6.481], [5.486, 9.689, 10.546], [4.372, 2.923, 6.49], [5.309, 5.519, 8.694], [3.587, 6.442, 12.438], [1.152, 9.821, 13.524], [4.021, 4.442, 20.869], [8.467, 1.386, 13.781], [2.239, 3.271, 22.535], [3.989, 4.686, 23.021], [2.218, 6.972, 17.98], [9.427, 2.916, 20.524], [3.989, 9.933, 23.034], [5.743, 5.798, 22.74], [7.275, 0.298, 19.055], [9.238, 3.268, 22.539], [0.489, 4.683, 23.021], [2.393, 9.349, 20.268], [3.413, 5.62, 17.03], [2.239, 0.546, 22.738], [9.297, 8.688, 20.279], [3.988, 8.559, 24.506], [9.55, 7.984, 16.854], [7.485, 3.31, 24.493], [3.656, 10.138, 16.775], [0.243, 7.692, 18.853], [9.24, 2.017, 24.123], [2.238, 8.52, 22.551], [3.986, 3.314, 24.492], [0.49, 9.931, 23.034], [8.606, 9.194, 18.328], [5.916, 10.045, 17.255], [8.652, 6.848, 20.296], [9.933, 5.762, 19.223], [5.716, 4.25, 15.857], [7.491, 4.683, 23.024], [0.489, 6.118, 24.552], [7.501, 9.614, 20.722], [3.99, 0.874, 24.551], [5.736, 3.273, 22.537], [5.737, 8.521, 22.551], [0.459, 9.709, 20.872], [0.833, 2.304, 20.255], [0.49, 0.873, 24.552], [0.492, 3.312, 24.491], [8.793, 6.147, 17.529], [2.239, 7.264, 24.13], [5.772, 4.198, 18.504], [7.495, 6.117, 24.554], [9.239, 0.54, 22.743], [5.741, 0.546, 22.74], [4.815, 1.58, 16.332], [0.881, 7.006, 16.413], [10.259, 1.273, 14.656], [0.224, 4.688, 20.913], [9.24, 5.796, 22.736], [9.237, 8.517, 22.549], [3.989, 6.119, 24.55], [4.114, 3.749, 17.104], [7.488, 9.931, 23.036], [5.74, 2.021, 24.121], [6.919, 0.795, 14.848], [2.122, 3.843, 20.205], [5.93, 1.529, 19.78], [3.051, 2.994, 18.655], [2.24, 2.022, 24.12], [7.45, 1.616, 17.262], [2.238, 5.798, 22.736], [4.081, 9.839, 20.96], [2.833, 3.476, 15.552], [5.733, 3.369, 20.34], [7.49, 0.872, 24.556], [9.241, 7.264, 24.13], [0.489, 8.559, 24.506], [5.741, 7.266, 24.132], [2.935, 7.546, 19.765], [7.484, 8.558, 24.507], [2.523, 10.276, 18.454], [4.788, 2.986, 13.792], [1.794, 5.384, 15.01], [0.536, 1.48, 17.796], [7.531, 4.074, 20.834], [8.818, 0.436, 10.132], [5.583, 7.096, 15.839], [3.645, 8.226, 17.185], [9.378, 3.826, 18.711], [8.35, 3.295, 14.449], [7.674, 4.085, 17.019], [-0.046, 9.598, 15.998], [5.609, 7.387, 20.28], [10.141, 5.303, 14.152], [0.019, 8.011, 12.032], [1.445, 5.237, 18.814], [8.129, 7.684, 13.103], [7.208, 1.871, 9.388], [8.288, 7.812, 15.325]]}, "run_times": ["melt and quench of 2 cells with the learned potential PET-MAD, 64 runs (162 atoms): 2,928 to 5,736 s each on 4 vCPUs (AMD EPYC, Intel Xeon).", "r²SCAN relaxation, 128 runs (162 atoms): 255 to 2,929 s each on 16 vCPUs (AMD EPYC, Intel Xeon).", "HSE06 single point, 4 runs (162 atoms): 498 to 577 s each on 16 vCPUs (AMD EPYC)."]}